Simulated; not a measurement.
{"formula": "Sc2TiIr5B2", "space_group": "P4/mbm", "property": "orbital make-up of the electronic states", "method": {"name": "r²SCAN, with Löwdin's projections of the states", "program": "our DFT code", "known_error": "In our tests on 61 crystals, our DFT code and VASP agreed within 0.05 eV on a centre and 1 point on a share nine times in ten, but another choice of orbitals often changes a share by 10 to 60% of itself, and typically moves a centre by 0.1 eV, or by 0.3 for an early metal's d and 0.7 for a metal's p."}, "notes": ["Our DFT code projects the states on free atoms' orbitals, made orthogonal by Löwdin's method, and our own script averages over energy, so counts and shares are approximate.", "A shell's centre is the mean energy of the middle 80% of its filled states, over all its element's atoms, and its marks are the means around their 10% and 90% points. Its count includes its share of the bonds, so a formally empty shell has one too.", "Energies are from the Fermi level, and states are counted down to −12 eV, or −17 for Sc 3d, Ti 3d and B 2p. A shell may have gaps between its marks, so its centre is a mean and needn't be a level. Weight in a distant band can pull a mark far out, and the centre too.", "Densities of states are of both spins, and are converged to about 5%, except beside narrow peaks and in dips. Those at the Fermi level are averaged over about 0.1 eV, so beside a steep edge they take in its tail.", "The rest of the states lies in shells that aren't named, such as most elements' outer s, or in no orbital, as between the atoms. Most metals' empty p shells aren't projected on, so their neighbours' counts and shares take in part of that weight.", "The d shell of Sc is wide enough to take in part of the neighbours' states, so its weight in the filled states and at the Fermi level can be too high.", "These states are calculated without spin–orbit coupling, which would split Ir 5d."], "values": {"filled_shells": {"Sc 3d": {"electrons_per_atom": 1.8, "centre_eV": -3.33, "lower_mark_eV": -6.6, "upper_mark_eV": -1.1}, "Ti 3d": {"electrons_per_atom": 2.8, "centre_eV": -3.21, "lower_mark_eV": -5.5, "upper_mark_eV": -1.2}, "Ir 5d": {"electrons_per_atom": 7.9, "centre_eV": -3.9, "lower_mark_eV": -6.6, "upper_mark_eV": -1.8}, "B 2p": {"electrons_per_atom": 2.6, "centre_eV": -5.54, "lower_mark_eV": -7.9, "upper_mark_eV": -1.9}}, "states_at_the_fermi_level_per_eV_per_atom": 0.24, "mean_states_per_eV_per_atom_in_ranges_from_the_fermi_level": {"−1.5 to 0 eV": 0.28, "−0.3 to 0 eV": 0.2, "0 to 0.3 eV": 0.28, "0 to 1.5 eV": 0.75}, "shares_at_the_fermi_level_percent": {"Ir 5d": 59, "Ti 3d": 12, "Sc 3d": 9, "B 2p": 6, "the rest": 14}, "states_at_the_fermi_level_per_eV_per_atom_of_its_element": {"Sc 3d": 0.1, "Ti 3d": 0.29, "Ir 5d": 0.28, "B 2p": 0.074}}, "structure": {"cell": {"a": 9.325, "c": 3.13}, "sites": [["Sc", "4g", 0.1757, 0.6757, 0], ["Ti", "2a", 0, 0, 0], ["Ir", "2c", 0, 0.5, 0.5], ["Ir", "8j", 0.071, 0.2172, 0.5], ["B", "4g", 0.3786, 0.8786, 0]], "relaxed_in": "r²SCAN", "starting_structure": "a calculated one from the Materials Project"}, "ground_state": {"method": "r²SCAN", "program": "our DFT code", "energy_above_hull_meV_per_atom": 0, "magnetic_order": "none"}, "notes_on_the_results": {"notes": ["Within 1.5 eV of the Fermi level the density of states, per eV and atom and averaged over about 0.1 eV, is highest (1.33) at the upper end of that range. Within 1.5 eV of the Fermi level it is lowest (0.14) at −0.45 eV."]}, "run_times": {"this_property": ["Our DFT code, r²SCAN single point with density of states (20 atoms, 176 k-points, 1,029-point k-mesh for the density of states): 59 s on 16 vCPUs (Intel Xeon)."]}}